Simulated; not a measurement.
{"formula": "Ir2MnAl", "space_group": "P4/mmm", "property": "orbital make-up of the electronic states", "method": {"name": "r²SCAN, with Löwdin's projections of the states", "program": "our DFT code", "known_error": "In our tests on 61 crystals, our DFT code and VASP agreed within 0.05 eV on a centre and 1 point on a share nine times in ten, but another choice of orbitals often changes a share by 10 to 60% of itself, and typically moves a centre by 0.1 eV, or by 0.3 for an early metal's d and 0.7 for a metal's p."}, "notes": ["Our DFT code projects the states on free atoms' orbitals, made orthogonal by Löwdin's method, and our own script averages over energy, so counts and shares are approximate.", "A shell's centre is the mean energy of the middle 80% of its filled states, over all its element's atoms, and its marks are the means around their 10% and 90% points. Its count includes its share of the bonds, so a formally empty shell has one too.", "Energies are from the Fermi level, and states are counted down to −12 eV, or −17 for Al 3p. A shell may have gaps between its marks, so its centre is a mean and needn't be a level. Weight in a distant band can pull a mark far out, and the centre too.", "Densities of states are of both spins, and are converged to about 5%, except beside narrow peaks and in dips. Those at the Fermi level are averaged over about 0.1 eV, so beside a steep edge they take in its tail.", "The rest of the states lies in shells that aren't named, such as most elements' outer s, or in no orbital, as between the atoms. Most metals' empty p shells aren't projected on, so their neighbours' counts and shares take in part of that weight.", "These states are calculated without spin–orbit coupling, which would split Ir 5d.", "The remaining notes are on the crystal's structure and ground state.", "r²SCAN can give a metal moments that are too large, or that the real one lacks, and can choose the wrong order."], "caution": "The crystal's structure or ground state is in some doubt; see the notes after the results.", "values": {"filled_shells": {"Ir 5d": {"electrons_per_atom": 8.1, "centre_eV": -3.46, "lower_mark_eV": -5.9, "upper_mark_eV": -1.3}, "Mn 3d": {"electrons_per_atom": 5.5, "centre_eV": -2.98, "lower_mark_eV": -5.4, "upper_mark_eV": -1.0}, "Al 3p": {"electrons_per_atom": 2.3, "centre_eV": -4.84, "lower_mark_eV": -8.1, "upper_mark_eV": -1.7}}, "states_at_the_fermi_level_per_eV_per_atom": 0.33, "mean_states_per_eV_per_atom_in_ranges_from_the_fermi_level": {"−1.5 to 0 eV": 0.57, "−0.3 to 0 eV": 0.36, "0 to 0.3 eV": 0.35, "0 to 1.5 eV": 0.41}, "shares_at_the_fermi_level_percent": {"Ir 5d": 60, "Mn 3d": 28, "Al 3p": 4, "the rest": 8}, "states_at_the_fermi_level_per_eV_per_atom_of_its_element": {"Ir 5d": 0.4, "Mn 3d": 0.37, "Al 3p": 0.049}}, "structure": {"cell": {"a": 4.274, "c": 2.987}, "sites": [["Ir", "2e", 0, 0.5, 0.5], ["Mn", "1a", 0, 0, 0], ["Al", "1c", 0.5, 0.5, 0]], "relaxed_in": "r²SCAN", "starting_structure": "a calculated one from the Open Quantum Materials Database"}, "ground_state": {"method": "r²SCAN", "program": "our DFT code", "energy_above_hull_meV_per_atom": 21, "magnetic_order": "antiferromagnetic", "kind_of_order_is_decided_in_this_method": false}, "notes_on_the_results": {"notes": ["Within 1.5 eV of the Fermi level the density of states, per eV and atom and averaged over about 0.1 eV, is highest (1.20) at the lower end of that range. Within 1.5 eV of the Fermi level it is lowest (0.21) at +0.65 eV.", "The remaining notes are on the crystal's structure and ground state.", "The magnetic order is undecided, since the lowest states are too close to rank with confidence."]}, "run_times": {"this_property": ["Our DFT code, r²SCAN single point with density of states (16 atoms, 192 k-points, 1,350-point k-mesh for the density of states, spin-polarised): 17 s on 16 vCPUs (AMD EPYC)."]}}